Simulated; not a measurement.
{"formula": "BaBiO3", "space_group": "C2/m", "property": "point defect", "of": {"defect": "Ba vacancy"}, "method": {"name": "r²SCAN supercell at one k-point, searched from several starting structures in PBEsol, corrected for its size, and set against HSE06's band edges", "program": "VASP 6.6.1, with our DFT code for the band edges and the permittivity, and pydefect 0.10.1 for the correction", "known_error": "This sort of defect wasn't checked systematically, but donors' levels deeper than 0.1 eV were 0.4 eV from measured ones on average, and anion vacancies' 0.6 eV; formation energies were 0.5 eV off for Schottky and Frenkel pairs, nearly all in halides, and a like calculation of neutral oxygen vacancies was 0.8 eV off."}, "notes": ["Charges from +2 to −2 were calculated, in a supercell of 60 atoms whose images lie 10.6 Å apart. There, at one mean-value k-point, away from Γ, VASP relaxed 14 defect structures with PBEsol, and then, with r²SCAN, the best at each charge that the defect held. A relaxation stops, often at its first step in the second functional, once it is predicted to gain under 4 meV more in the first or 8 meV in the second, and that gain is counted. One that runs out of steps may have up to 50 meV left. The size correction (after Kumagai and Oba) uses a static permittivity of 30 to 40 by axis.", "The band edges are HSE06's, by our DFT code, 0.7 eV apart. Aligned by the mean electrostatic potential, HSE06's valence-band top lies 0.32 eV below r²SCAN's, and its conduction-band bottom 0.09 eV above r²SCAN's, whose gap is 0.28 eV with the supercell's settings. These values leave out spin–orbit coupling, which narrows the ground state's gap by 0.07 eV. Unless it is said below, a deep level stays put while those edges move, so its depth changes by that edge's shift."], "caution": "Some of these results are doubtful; see the notes after them.", "structure": {"cell": {"a": 10.641, "b": 6.15, "c": 6.207, "beta": 125.33}, "sites": [["Ba", "4i", 0.2489, 0, 0.7425], ["Bi", "2a", 0, 0, 0], ["Bi", "2d", 0, 0.5, 0.5], ["O", "4i", 0.2606, 0, 0.1886], ["O", "8j", 0.0396, 0.2577, 0.3011]], "relaxed_in": "r²SCAN", "starting_structure": "a measured one from the Crystallography Open Database"}, "values": {"stable_charges": null, "transition_levels": null, "formation_energy_with_fermi_level_at_valence_band_top_eV": null, "formation_energy_with_fermi_level_in_mid_gap_eV": null}, "ground_state": {"method": "r²SCAN", "program": "our DFT code", "energy_above_hull_meV_per_atom": 0, "magnetic_order": "none"}, "notes_on_the_results": {"notes": ["The defect's levels aren't settled, since at a charge of +2 the whole cell rearranged. Started from the same rearrangement, the perfect supercell gains nothing that matters in PBEsol, so the rearrangement is the defect's own, and reaches too far for this cell.", "The study goes on without counting those runs of the defect, so none of the numbers below is settled. That leaves no calculated state at a charge of +2, though one there may be stable. It may lie far lower, so any formation energy below may be far too high, and any charge beyond those that were calculated is a guess. As the Fermi level rises through the gap, the defect's charge goes from 0 to −2. (0/−2) isn't settled: at a charge of −1, its hole might trap itself in so polar a crystal, and no distortion that would trap it was calculated. Whatever that state's energy, the charges 0 and −2 cross 0.65 eV above the valence-band top and 0.03 eV below the conduction-band bottom. The charge of 0 may not be stable at all, since the state at a charge of −1 may lie lower.", "At a charge of 0, its 7 nearest O (at first 2.70 to 3.11 Å away) move by 0.1 to 0.4 Å outwards. At a charge of −2, its 7 nearest O (at first 2.70 to 3.11 Å away) move about 0.25 Å outwards.", "Formation energy, not settled: 1.34 eV with the Fermi level in mid-gap (1.34 eV at the valence-band top and 1.28 eV at the conduction-band bottom), under the conditions of growth that favour the defect most, with a chemical potential, counted from the element at 0 K, of −4.93 eV for Ba, in equilibrium with O₂ gas at 1000 K and 1 bar and solid BaBi₂O₄ (structure by analogy). Under the conditions that favour it least, it costs 0.27 eV more.", "At a charge of +2 at least one starting structure didn't settle, or rearranged the whole cell, and is left out.", "These further numbers aren't settled. With a calculated band mass of 0.63 free-electron masses, a hydrogen-like model would bind the hole at a charge of −1 by roughly 0.029 eV.", "The remaining notes are on the crystal's structure and ground state.", "In r²SCAN, a gap as narrow as this crystal's is often half the real one, or less."]}, "run_times": {"this_property": ["Our DFT code, r²SCAN single point, 2 runs (10 atoms): 8 s (60 k-points) and 32 s (6×6×6 k-mesh) on 4 vCPUs (Intel Xeon).", "Our DFT code, HSE06 single point with band energies (10 atoms, 105 k-points, bands at 7 k-points): 82 s on 16 vCPUs (AMD EPYC).", "Our DFT code, r²SCAN single point with band energies (10 atoms, 5×5×5 k-mesh, bands at 4 k-points): 23 s on 4 vCPUs (Intel Xeon).", "Our DFT code, r²SCAN DFPT Γ-point phonons, permittivity and Born charges with their ground state (10 atoms, 5×5×5 k-mesh, 7×7×7 k-mesh for the density and further k-points of its own for the field's response): 50 s on 16 vCPUs (AMD EPYC).", "pydefect, finite-size charge corrections, 12 runs: 2 to 3 s each on 4 vCPUs, summing to 25 s.", "Its runs, timed or not, include those on the perfect crystal, and any on an element, but not those behind its hull of competing phases."]}}